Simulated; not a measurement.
{"formula": "TlClO3", "space_group": "R3m", "property": "orbital make-up of the electronic states", "method": {"name": "r²SCAN, with Löwdin's projections of the states", "program": "our DFT code", "known_error": "In our tests on 61 crystals, our DFT code and VASP agreed within 0.05 eV on a centre and 1 point on a share nine times in ten, but another choice of orbitals often changes a share by 10 to 60% of itself, and typically moves a centre by 0.1 eV, or by 0.3 for an early metal's d and 0.7 for a metal's p."}, "notes": ["Our DFT code projects the states on free atoms' orbitals, made orthogonal by Löwdin's method, and our own script averages over energy, so counts and shares are approximate.", "A shell's centre is the mean energy of the middle 80% of its filled states, over all its element's atoms, and its marks are the means around their 10% and 90% points. Its count includes its share of the bonds, so a formally empty shell has one too.", "What a shell has below the lowest energy that is counted, as in the 2s bands of N, O and F, is left out, so its count can be short.", "Energies are from the valence-band top, and states are counted down to −12 eV, or −17 for Tl 6s. A shell may have gaps between its marks, so its centre is a mean and needn't be a level. Weight in a distant band can pull a mark far out, and the centre too.", "The shares of the highest filled and the lowest empty state are means over any states that are degenerate with them. Those within 0.3 eV can differ, since a flatter band nearby can outweigh that state.", "The rest of the states lies in shells that aren't named, such as most elements' outer s, or in no orbital, as between the atoms.", "These states are calculated without spin–orbit coupling, which would split Tl 6p.", "The remaining notes are on the crystal's structure and ground state.", "The gap in r²SCAN is typically 20 to 30% too narrow, by our tests.", "With spin–orbit coupling a gap in r²SCAN is usually too narrow, so it needn't be nearer the real one than the gap without."], "values": {"filled_shells": {"Tl 6s": {"electrons_per_atom": 1.9, "centre_eV": -2.25, "lower_mark_eV": -4.0, "upper_mark_eV": -0.4}, "Tl 6p": {"electrons_per_atom": 0.5, "centre_eV": -3.31, "lower_mark_eV": -8.7, "upper_mark_eV": -0.6}, "Cl 3p": {"electrons_per_atom": 2.4, "centre_eV": -6.68, "lower_mark_eV": -9.0, "upper_mark_eV": -2.0}, "O 2p": {"electrons_per_atom": 4.7, "centre_eV": -2.72, "lower_mark_eV": -7.1, "upper_mark_eV": -0.4}}, "shares_within_0.3_eV_of_the_valence_band_top_percent": {"O 2p": 65, "Tl 6s": 12, "Cl 3p": 10, "Tl 6p": 2, "the rest": 11}, "shares_within_0.3_eV_of_the_conduction_band_bottom_percent": {"Tl 6p": 73, "Cl 3p": 7, "O 2p": 4, "the rest": 15}, "shares_of_the_highest_filled_state_percent": {"O 2p": 63, "Cl 3p": 11, "Tl 6s": 11, "the rest": 13}, "shares_of_the_lowest_empty_state_percent": {"Tl 6p": 75, "Cl 3p": 6, "O 2p": 2, "the rest": 17}}, "structure": {"cell": {"a": 6.049, "c": 8.096}, "sites": [["Tl", "3a", 0, 0, 0], ["Cl", "3a", 0, 0, 0.4765], ["O", "9b", 0.1321, 0.8679, 0.4059]], "relaxed_in": "r²SCAN", "starting_structure": "a calculated one from the Materials Project"}, "ground_state": {"method": "r²SCAN", "program": "our DFT code", "energy_above_hull_meV_per_atom": 174, "magnetic_order": "none"}, "run_times": {"this_property": ["Our DFT code, r²SCAN single point with density of states (5 atoms, 6×6×6 k-mesh, 13×13×13 k-mesh for the density of states): 20 s on 4 vCPUs (AMD EPYC)."]}}